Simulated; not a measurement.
{"formula": "Li3CoGa3O8", "space_group": "R-3m", "property": "electric field gradients and quadrupole couplings", "method": {"name": "r²SCAN+U (U = 2.3 eV on Co)", "program": "dft", "known_error": "In our tests on 74 crystals, none a known magnet or with a U, 83 quadrupole couplings lay typically 10% from the measured ones, but small ones can be far off, and in four salts with nearly degenerate d orbitals Fe's Mössbauer splittings were mostly 1.6 to 3 times too large."}, "notes": ["The gradients are for atoms at rest. Vzz is the tensor's principal value of largest size. A coupling is the size of eQVzz/h, for the isotope's tabulated quadrupole moment Q (Stone, IAEA, INDC(NDS)-0833, 2021). A site's number counts its element's sites in the structure's order.", "The gradients are those of the magnetic state, whose order, uneven filling of the orbitals or slight distortion can give a site a gradient or an asymmetry that the structure's symmetry forbids. Where it makes a site's atoms differ, the largest is given. An NQR line leaves out the hyperfine field of that order, which would split it.", "The remaining notes are on the crystal's structure and ground state.", "In our tests on oxides, the gap in r²SCAN with a U missed measured ones by 0.5 eV on average, and was about as often too wide as too narrow.", "r²SCAN+U can choose the wrong magnetic order, or give one to a crystal that really has none."], "caution": "The crystal's structure or ground state is in some doubt; see the notes after the results.", "values": {"sites": {"Li": {"Vzz_1e21_V_per_m2": 0.041, "asymmetry": 0.2, "isotope": "7Li", "quadrupole_coupling_size_MHz": 0.04, "highest_NQR_line_MHz": 0.02}, "Co": {"Vzz_1e21_V_per_m2": 14.9, "asymmetry": 0.0, "isotope": "59Co", "quadrupole_coupling_size_MHz": 151, "highest_NQR_line_MHz": 32.4}, "Ga": {"Vzz_1e21_V_per_m2": 3.19, "asymmetry": 0.09, "Vzz_axis": "at 78° to its shortest bond (to O)", "isotope": "69Ga", "quadrupole_coupling_size_MHz": 13.2, "highest_NQR_line_MHz": 6.61}, "O1": {"Vzz_1e21_V_per_m2": -1.66, "asymmetry": 0.0, "isotope": "17O", "quadrupole_coupling_size_MHz": 1.03, "highest_NQR_line_MHz": 0.308}, "O2": {"Vzz_1e21_V_per_m2": 6.35, "asymmetry": 0.27, "isotope": "17O", "quadrupole_coupling_size_MHz": 3.93, "highest_NQR_line_MHz": 1.16}}}, "structure": {"cell": {"a": 5.78, "c": 14.356}, "sites": [["Li", "9d", 0.5, 0, 0.5], ["Co", "3a", 0, 0, 0], ["Ga", "9e", 0.5, 0, 0], ["O", "6c", 0, 0, 0.2593], ["O", "18h", 0.1582, 0.8418, 0.0713]], "relaxed_in": "r²SCAN+U (U = 2.3 eV on Co)", "starting_structure": "a calculated one from the Alexandria database"}, "ground_state": {"method": "r²SCAN+U", "program": "dft", "energy_above_hull_meV_per_atom": 53, "magnetic_order": "antiferromagnetic", "kind_of_order_is_decided_in_this_method": false}, "notes_on_the_results": {"notes": ["Among the atoms of Ga, Vzz lies along 3 different directions.", "By Löwdin's projections, Ga's p orbital along the axis of Vzz holds 0.42 electrons, and the two across it 0.45 each on average. These counts move charge from anions to cations, so they compare only between sites with like neighbours, and to about 0.03 electron. In our tests an imbalance of under 0.2 electron followed the gradient poorly.", "The remaining notes are on the crystal's structure and ground state.", "The magnetic order is undecided, since the lowest states are too close to rank with confidence.", "The gap depends on the order: in r²SCAN+U and on the same k-points, another state, with a net moment of 1.0 μB per formula unit, has a gap that is 0.19 eV narrower.", "The electrons with a U may settle in several states, and this is the lowest that a search found in this cell."]}, "run_times": {"this_property": ["r²SCAN+U single point with electric field gradients (30 atoms, 216 k-points, spin-polarised): 81 s on 16 vCPUs (Intel Xeon).", "r²SCAN+U single point (30 atoms, 216 k-points, spin-polarised): 3.0 min on 16 vCPUs (Intel Xeon).", "Together these used 70 vCPU-minutes."]}}